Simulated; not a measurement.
{"film": "amorphous In–Ga–Zn oxide (In:Ga:Zn = 5:1:6)", "defect": "one added H", "method": "Plane-wave PAW DFT in VASP 6.6.1, with the potentials In_d, Ga_d_GW, Zn, O and H, at 450 eV, in a periodic amorphous cell of about 72 metal atoms, made self-consistent at the one k-point (¼, ¼, ¼). Each run begins with a rough one in PBEsol, which in a charged cell gives a BRMIX warning, as it starts from neutral atoms. Every run is a single point at a structure that r²SCAN relaxed in our DFT code, in a cell that a learned potential had quenched. A defect's structure is a minimum from a search about one site. It needn't be the lowest there, nor its charge the stable one. The cell has one defect for about 100 O, and a uniform background cancels any charge. Its O are matched to the perfect film's by the least movement, which also names any vacant site, and a distance from the defect is from the nearest of that site and its H. r²SCAN and LAK are meta-GGAs, and HSE06 is a screened hybrid. A quadrupole coupling, as NMR sees it, is C_Q = eQV_zz/h, where V_zz is the largest principal value in size of the electric field gradient at the nucleus, with the atoms at rest and no spin. η is that tensor's asymmetry, from 0 to 1, and near 1 the sign of C_Q means little. Q is 2.85783 for ²H, −25.58 for ¹⁷O, 772 for ¹¹⁵In, 107 for ⁷¹Ga and 122 for ⁶⁷Zn, in mb (Pyykkö, Mol. Phys. 116, 1328, 2018), the last good to 8%. The cores are frozen, so their polarisation is left out. The atoms described are any H, any hydroxyl's O, the nearest metal to any H on metal and, where electrons are trapped, the nearby metal or pair of metals whose spheres gain most s electrons in r²SCAN. Beside an H, those must also match the metals that hold the electrons in our DFT code. If that leaves no O or no metal, the most changed one is added, which is that within 4 Å whose 1s level the defect moves most, up or down. In, Ga and Zn count as bonded to O within 2.65, 2.35 and 2.5 Å, and to H within 2.45, 2.2 and 2.25, and H to O within 1.3.", "film's_making": "The film is modelled by 7 cubic, periodic and stoichiometric cells of 162 atoms, with no surface and no hydrogen of their own. A learned potential cooled each from a melt, at 10 K/ps from 1,900 to 700 K, at no pressure. 1 more of this film's cells was dropped for beginning to crystallise. r²SCAN relaxed the cells to zero pressure, though a cube keeps a shear stress of about 1 GPa, and aged them: it put a vacancy (neutral, and +2) or a proton at each O, or a hydride beside each metal atom, relaxed, undid that and relaxed again, and kept any form that was over 0.04 eV lower with no O–O or metal–metal bond. A wider search can still find lower ones. A sputtered or ALD film isn't made so, and its structure may differ.", "known_errors": "Against PySCF's r²SCAN with all electrons in 11 small molecules, the gradients at In, Ga and Zn were on average 10 to 12% too small with the usual potentials, and 2 to 4% with semicore ones, which free the next s and p shells. With either they were about 4% too small at O, and 3% too large at H. In four cells of amorphous InGaZnO₄, semicore potentials raised In's by 10%, Ga's by 9% and Zn's by 4%. No value here is corrected for that. In five defects' cells with the usual potentials, a cutoff of 600 eV or four k-points moved an element's in r²SCAN by under 1% on average. No larger cell was tried, and no second code has repeated a film.", "lab_check": "Against seven measured couplings of Zn, Ga and O in crystalline oxides and hydroxides, r²SCAN's median miss was 20%, which misses our bar of 15%, LAK's 20% and HSE06's 18%. r²SCAN's were 20 to 26% too small at three Ga, 43% at the one Zn, and up to 17% too large at three O. With semicore potentials, which we tried afterwards, its median miss was 18%. We found none at In or H, or in a film.", "series": "Quadrupole couplings: added H atoms in amorphous In–Ga–Zn oxide (In:Ga:Zn = 5:1:6)", "cell": {"name": "cell 2, site 112", "atoms_with_no_defect": "In30 Ga6 Zn36 O90", "side_Å": 12.76, "film's_density_g/cm³": 6.14}, "charge": "+1", "hydrogen_is": "a hydroxyl", "atoms_within_4_Å_of_the_defect_or_described_below,_by_their_numbers_in_this_cell,_xyz_in_Å": "H 162: 0.00 0.00 0.00; O 76: 0.44 0.52 0.70; Zn 63: -0.74 2.17 0.67; O 132: -0.99 -0.74 -2.07; Zn 61: 0.99 -1.45 -1.85; In 19: 2.56 0.88 0.04; O 112: -1.48 2.17 -1.10; In 18: 0.82 -0.64 2.68; O 77: 2.55 -1.04 -0.87; Zn 71: -2.41 -0.60 1.63; O 161: -2.17 1.33 1.69; O 151: 1.70 1.66 -1.96; O 136: -2.08 -2.24 0.59; In 22: -2.50 0.66 -2.00; Zn 58: -0.03 2.41 -2.34; O 97: 0.85 -2.66 1.91; O 147: 2.74 -0.01 2.05; O 95: -1.26 -1.11 3.18; In 6: -1.93 -2.66 -1.55; O 91: 0.17 -3.29 -1.54; O 99: 0.46 1.16 3.77", "nuclei": [{"nucleus": "²H of atom 162", "is": "a hydroxyl's H", "neighbours_(and_how_many_O_each_metal_has)": "nearest O at 0.971 and 2.41 Å; its O has Zn at 2.03 Å (4 O), In at 2.25 Å (6 O), In at 2.33 Å (6 O)", "C_Q_MHz": {"r²SCAN": 0.287, "LAK": 0.288, "HSE06": 0.289}, "η": {"r²SCAN": 0.02, "LAK": 0.03, "HSE06": 0.03}}, {"nucleus": "¹⁷O of atom 76", "is": "a hydroxyl's O", "neighbours_(and_how_many_O_each_metal_has)": "Zn at 2.03 Å (4 O), In at 2.25 Å (6 O), In at 2.33 Å (6 O); H at 0.971 Å", "from_the_defect_Å": 0.97, "in_the_perfect_film": "Zn at 1.90 Å (4 O), In at 2.10 Å (6 O), In at 2.16 Å (6 O)", "moved_from_there_Å": 0.07, "in_the_perfect_film_in_r²SCAN": {"C_Q_MHz": 3.26, "η": 0.56}, "C_Q_MHz": {"r²SCAN": -6.53, "LAK": -6.87, "HSE06": -6.53}, "η": {"r²SCAN": 0.11, "LAK": 0.12, "HSE06": 0.1}}, {"nucleus": "⁶⁷Zn of atom 63", "is": "the most changed metal within 4 Å", "neighbours": "O at 1.92, 1.94, 1.97 and 2.03 Å; nearest metal Zn at 2.89 Å", "from_the_defect_Å": 2.39, "in_the_perfect_film": "O at 1.90, 1.95, 1.98 and 2.06 Å; nearest metal Zn at 3.03 Å", "moved_from_there_Å": 0.22, "in_the_perfect_film_in_r²SCAN": {"C_Q_MHz": -14.2, "η": 0.45}, "C_Q_MHz": {"r²SCAN": 13.0, "LAK": 13.5, "HSE06": 13.6}, "η": {"r²SCAN": 0.76, "LAK": 0.75, "HSE06": 0.76}}], "other_atoms_within_4_Å": {"columns": "the atom (and its neighbours), its distance from the defect in Å, C_Q in MHz in the perfect film in r²SCAN, the same here in r²SCAN, LAK and HSE06, and η here in r²SCAN", "rows": ["O 132 (In2Zn2) 2.41 -3.87 -4.06 -3.85 -4.21 0.77", "Zn 61 (4 O) 2.55 -22.4 -24.5 -24.7 -25.7 0.70", "In 19 (6 O) 2.70 192 -223 -222 -234 0.85", "O 112 (InZn2, was InZn3) 2.85 -2.46 -2.80 -2.59 -3.01 0.95", "In 18 (6 O) 2.88 -101 186 185 196 0.29", "O 77 (InGaZn2) 2.89 -2.00 -2.25 -2.16 -2.25 0.82", "Zn 71 (4 O) 2.97 30.8 31.0 31.6 31.5 0.29", "O 161 (InZn3) 3.05 -1.48 -1.48 -1.40 -1.54 0.94", "O 151 (In2Zn2) 3.08 0.36 -0.25 -0.22 -0.37 0.40", "O 136 (In2Zn2) 3.11 -2.42 -2.51 -2.33 -2.69 0.77", "In 22 (4 O) 3.27 -173 -167 -166 -178 0.32", "Zn 58 (4 O) 3.36 27.0 27.6 28.1 28.0 0.64", "O 97 (In3) 3.38 -2.98 -3.15 -2.95 -3.35 0.99", "O 147 (In2Ga) 3.42 4.53 5.06 4.68 5.33 0.65", "O 95 (In2Zn2) 3.59 -2.23 -2.03 -2.02 -1.96 0.51", "In 6 (6 O) 3.64 113 132 130 141 0.33", "O 91 (In3Zn) 3.64 -1.94 -1.98 -1.78 -2.14 0.47", "O 99 (In2GaZn) 3.97 -2.07 -2.29 -2.06 -2.46 0.59"]}, "run_times": ["r²SCAN ground state, with core levels and field gradients, in VASP, 2 runs (162 to 163 atoms): 599 to 933 s each on 16 vCPUs (AMD EPYC, Intel Xeon).", "LAK ground state, with core levels and field gradients, in VASP (163 atoms): 473 s on 16 vCPUs (AMD EPYC).", "HSE06 ground state, with core levels and field gradients, in VASP (163 atoms): 3,192 s on 16 vCPUs (AMD EPYC)."]}